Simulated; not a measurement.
{"formula": "NaFe(SO4)F", "space_group": "C2/c", "property": "magnetic ordering temperature, exchange couplings and magnons", "method": {"name": "r²SCAN+U (U = 2.5 eV on Fe) fit to collinear orders' energies, with a classical Monte Carlo", "program": "The DFT code and UppASD 6.0.2", "known_error": "On oxides and fluorides with a U it was mostly too low, and came within a quarter of the measured ordering temperature for 7 of 9 in our first test but only 1 of 11 in a second, where it gave 0.1 to 2 times the measured one, and it was far too high for a ferromagnetic iodide."}, "notes": ["The couplings are from the energies of collinear orders, with the relaxed crystal held. 16 runs were made, in cells of up to 32 atoms. The k-meshes have 24 to 48 points.", "The magnons are from linear spin-wave theory without anisotropy.", "The Curie–Weiss temperature is much rougher than an ordering temperature, and can have the wrong sign where couplings compete.", "A coupling's neighbours are the number of such pairs that an atom of its first site has, on average.", "With the same couplings, quantum spins S would have mean-field and Curie–Weiss temperatures (S + 1)/S times as large as these classical ones.", "With a U the couplings and magnons may still be too strong. Classical spins order too low, which can hide that in the temperature.", "The remaining notes are on the crystal's structure and ground state.", "In our tests on oxides, the gap in r²SCAN with a U missed measured ones by 0.5 eV on average, and was about as often too wide as too narrow.", "r²SCAN+U can choose the wrong magnetic order, or give one to a crystal that really has none."], "values": {"neel_temperature_K": 18, "mean_field_temperature_K": 68, "curie_weiss_temperature_K": -70, "model_keeps_the_order": true, "magnon_bandwidth_meV": 8.8, "fastest_magnon_speed_km_per_s": 4.7, "slowest_magnon_speed_km_per_s": 0.97, "mean_spins_with_what_they_induce_μB": {"Fe": 4.0}, "chief_couplings": [{"pair": "Fe–Fe", "distance_Å": 3.6, "neighbours": 2, "spins": "opposed", "J_meV": -8.4}, {"pair": "Fe–Fe", "distance_Å": 5.48, "neighbours": 2, "spins": "opposed", "J_meV": -0.38}, {"pair": "Fe–Fe", "distance_Å": 5.48, "neighbours": 2, "spins": "opposed", "J_meV": 0.01}, {"pair": "Fe–Fe", "distance_Å": 5.79, "neighbours": 4, "spins": "parallel", "J_meV": -0.07}, {"pair": "Fe–Fe", "distance_Å": 6.18, "neighbours": 2, "spins": "opposed", "J_meV": -0.07}, {"pair": "Fe–Fe", "distance_Å": 7.2, "neighbours": 2, "spins": "parallel", "J_meV": -0.02}]}, "structure": {"cell": {"a": 6.647, "b": 8.715, "c": 7.199, "beta": 113.37}, "sites": [["Na", "4e", 0, 0.3388, 0.25], ["Fe", "4a", 0, 0, 0], ["S", "4e", 0, 0.6814, 0.25], ["O", "8f", 0.1108, 0.2209, 0.6497], ["O", "8f", 0.1615, 0.4191, 0.9032], ["F", "4e", 0, 0.0881, 0.25]], "relaxed_in": "r²SCAN+U (U = 2.5 eV on Fe)", "starting_structure": "a calculated one from the Materials Project"}, "ground_state": {"method": "r²SCAN+U", "program": "dft", "energy_above_hull_meV_per_atom": 0, "magnetic_order": "antiferromagnetic"}, "notes_on_the_results": {"notes": ["They are fitted to E = −Σ J e·e over pairs of unit vectors, so a positive J favours parallel spins. There are 7 couplings, out to 7.2 Å, which take in those of longer bonds. Of the couplings, 1 is too small to tell from none, and taken as none. The fit misses the energies by 0.00 meV per spin, where those energies span 18 meV per spin.", "All of one atom's couplings add up to: Fe +17.5 meV. In such a sum each counts as positive where it favours this order. In the model, parallel spins lie 18 meV per spin above this order, with the structure held.", "In the model this order is stable against every small turn, so no spiral, canting or other order lies lower."]}, "run_times": {"this_property": ["r²SCAN+U single point, 14 runs (32 atoms, spin-polarised): from 17 s (24 k-points) to 87 s (30 k-points) on 16 vCPUs, summing to 9.8 min.", "r²SCAN+U single point, 2 runs (16 atoms, 48 k-points, spin-polarised): 26 s each on 4 vCPUs (AMD EPYC).", "UppASD, classical Heisenberg Monte Carlo temperature scan with the model's ground state and spin waves (4 spins and 28 couplings per cell, supercells of some thousands of spins): 27 s on 16 vCPUs (AMD EPYC).", "Together these used 2.8 vCPU-hours."]}}